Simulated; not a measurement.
{"formula": "V5Mo2Rh", "space_group": "I4/mmm", "property": "optical response and colour of a metal", "method": {"name": "r²SCAN", "program": "dft", "known_error": "In our tests on 21 metals, its reflectance near 633 nm missed the measured one by 4 percentage points in the median, but by 19 to 28 in copper, TiN and AuAl₂, and in an earlier test by 38 in VN."}, "notes": ["The spectrum is that of independent particles, without local fields or spin–orbit coupling. The free electrons' damping isn't calculated, but taken as 0.1 eV. The transitions between bands are smeared by 0.1 eV, and their lifetimes, which would smooth peaks and dips, are left out.", "A reflectance is a flat surface's at normal incidence, and the colour is that of its mirror reflection in daylight. They and ε are means over polarisations. The film is free-standing and has that mean ε, and the sunlight is AM1.5G. The sphere is far smaller than the wavelength, and a value for a range is a mean over photon energy. The dip is the lowest clear local minimum from 390 to 750 nm, and its place is only rough.", "The lowest plasmon is taken as the first energy at which ε₁ rises through zero with an ε₂ under 2, or under 5 if that zero is sharp. The strongest peak of energy loss can lie far higher. Over 8 eV ε₁ often grazes zero, so the plasmon can be many eV wide, and another zero could have counted. Its energy hasn't been tested against measurement."], "values": {"unscreened_plasma_energy_of_free_electrons_eV": 5.14, "polarisation_of_plasmon_and_onset": "none, as they are those of the mean ε", "lowest_plasmon_eV": 10.9, "interband_onset_eV": null, "reflectance_percent": {"450 nm": 56, "550 nm": 58, "633 nm": 64, "650 nm": 64}, "permittivity_at_633_nm": {"ε1": -6.2, "ε2": 30}, "dip_in_reflectance": {"wavelength_nm": 460, "reflectance_percent": 55}, "interband_ε2": {"0.5 eV": 109, "0.75 eV": 81, "1 eV": 58, "1.25 eV": 50, "1.5 eV": 41, "2 eV": 29, "3 eV": 27, "5 eV": 10}, "plasmonic_quality_−ε1/ε2_at_633_nm": 0.2, "colour_CIELAB": {"L*": 81, "a*": 3, "b*": 3, "C*": 4}, "sunlight_absorbed_by_an_opaque_piece_percent": 33, "daylight_through_a_10_nm_film_percent": 16, "width_of_hyperbolic_range_eV": 0.0, "absorption_of_a_small_sphere_in_water_um2_per_um3": {"400 to 700 nm": 9.4, "700 to 1350 nm": 3.2}, "mean_interband_ε2_from_800_to_2500_nm": 64}, "structure": {"cell": {"a": 6.035, "c": 6.048}, "sites": [["V", "2a", 0, 0, 0], ["V", "8f", 0.25, 0.25, 0.25], ["Mo", "4c", 0, 0.5, 0], ["Rh", "2b", 0, 0, 0.5]], "relaxed_in": "r²SCAN", "starting_structure": "a calculated one from the Alexandria database"}, "ground_state": {"method": "r²SCAN", "program": "dft", "energy_above_hull_meV_per_atom": 10, "magnetic_order": "none"}, "notes_on_the_results": {"notes": ["The mean ε₁ first rises through zero at 2.41 eV, but with an ε₂ of 25 that is too damped to count as a plasmon. The lowest zero that is sharp, or has little loss, is the plasmon at 10.90 eV.", "Up to 8 eV, the mean ε₂ of the transitions between bands has a local peak of 31 at 3.2 eV. It is already over 1 at 0.3 eV, the lowest energy that is looked at, so no onset is given. A clear window, in which it stays under 1 just above the plasmon, is looked for only where the plasmon lies under 5 eV.", "At 633 nm, depending on the polarisation, it reflects 63% across c and 65% along c, a contrast of 2 points.", "The absorption of a small sphere of it in water has no strong, clear peak between 0.5 and 5 eV, but rises to 40 μm² per μm³ by 5 eV. The sphere's plasmon needs ε₁ near −3.5 and a small ε₂.", "From 3.02 eV to 3.23 eV, ε₁ is negative for one polarisation and positive for another. But to count as hyperbolic it has to be larger in size than ε₂ in both, and no such range is 0.05 eV wide. Within that stretch it comes nearest at 3.14 eV, where ε is 2.6 + 30i across c and −2.5 + 31i along c."]}, "run_times": {"this_property": ["r²SCAN single point with independent-particle optics (8 atoms, 500 k-points, 131 bands, k·p interpolation between the k-points): 93 s on 4 vCPUs (AMD EPYC)."]}}